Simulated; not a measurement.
{"formula": "Pa2NiBi4", "space_group": "P-4m2", "property": "orbital make-up of the electronic states", "method": {"name": "r²SCAN+rVV10, with Löwdin's projections of the states", "program": "our DFT code", "known_error": "In our tests on 61 crystals, our DFT code and VASP agreed within 0.05 eV on a centre and 1 point on a share nine times in ten, but another choice of orbitals often changes a share by 10 to 60% of itself, and typically moves a centre by 0.1 eV, or by 0.3 for an early metal's d and 0.7 for a metal's p."}, "notes": ["Our DFT code projects the states on free atoms' orbitals, made orthogonal by Löwdin's method, and our own script averages over energy, so counts and shares are approximate.", "A shell's centre is the mean energy of the middle 80% of its filled states, over all its element's atoms, and its marks are the means around their 10% and 90% points. Its count includes its share of the bonds, so a formally empty shell has one too.", "Energies are from the Fermi level, and states are counted down to −12 eV, or −17 for Pa 6d, Bi 6s and Bi 6p. A shell may have gaps between its marks, so its centre is a mean and needn't be a level. Weight in a distant band can pull a mark far out, and the centre too.", "In reality the 5f states of Pa are much changed by spin–orbit coupling and by correlation, which are left out, so their figures are only a rough guide.", "Densities of states are of both spins, and are converged to about 5%, except beside narrow peaks and in dips. Those at the Fermi level are averaged over about 0.1 eV, so beside a steep edge they take in its tail.", "The rest of the states lies in shells that aren't named, such as most elements' outer s, or in no orbital, as between the atoms. Most metals' empty p shells aren't projected on, so their neighbours' counts and shares take in part of that weight.", "The d shell of Pa is wide enough to take in part of the neighbours' states, so its weight in the filled states and at the Fermi level can be too high.", "These states are calculated without spin–orbit coupling, which would split Bi 6p.", "The remaining notes are on the crystal's structure and ground state.", "Few compounds of Pa have been made, so a missing competing phase is likelier than usual.", "A partly filled 5f shell has several states in r²SCAN, and a calculation can end in one that is up to 0.1 eV per atom above the lowest, with another gap and another ranking of the magnetic orders. In our tests, r²SCAN's volumes for metals with moments on uranium, plutonium or americium ran from 6% too small to 15% too large.", "The ground state's moments on protactinium are the spins alone, without the orbital moments that spin–orbit coupling brings. The real moments on protactinium, and their order, may be quite different, and in many such metals they vanish.", "DFT can miss strong correlation in the 5f bands of protactinium, so the real states at the Fermi level may be quite different.", "r²SCAN+rVV10 can give a metal moments that are too large, or that the real one lacks, and can choose the wrong order."], "caution": "The crystal's structure or ground state is in some doubt; see the notes after the results.", "values": {"filled_shells": {"Pa 6d": {"electrons_per_atom": 3.0, "centre_eV": null, "lower_mark_eV": null, "upper_mark_eV": -1.0}, "Pa 5f": {"electrons_per_atom": 1.8, "centre_eV": -0.91, "lower_mark_eV": -3.0, "upper_mark_eV": -0.1}, "Ni 3d": {"electrons_per_atom": 8.9, "centre_eV": -2.21, "lower_mark_eV": -3.4, "upper_mark_eV": -1.2}, "Bi 6s": {"electrons_per_atom": 1.6, "centre_eV": -11.16, "lower_mark_eV": -12.4, "upper_mark_eV": -7.4}, "Bi 6p": {"electrons_per_atom": 3.2, "centre_eV": -2.95, "lower_mark_eV": -5.4, "upper_mark_eV": -1.0}}, "states_at_the_fermi_level_per_eV_per_atom": 0.95, "mean_states_per_eV_per_atom_in_ranges_from_the_fermi_level": {"−1.5 to 0 eV": 0.75, "−0.3 to 0 eV": 0.67, "0 to 0.3 eV": 0.82, "0 to 1.5 eV": 2.35}, "shares_at_the_fermi_level_percent": {"Pa 5f": 74, "Bi 6p": 11, "Pa 6d": 8, "Ni 3d": 4, "Bi 6s": 1, "the rest": 2}, "states_at_the_fermi_level_per_eV_per_atom_of_its_element": {"Pa 6d": 0.26, "Pa 5f": 2.44, "Ni 3d": 0.29, "Bi 6s": 0.015, "Bi 6p": 0.19}}, "structure": {"cell": {"a": 4.504, "c": 9.082}, "sites": [["Pa", "2g", 0, 0.5, 0.2213], ["Ni", "1a", 0, 0, 0], ["Bi", "1c", 0.5, 0.5, 0.5], ["Bi", "1d", 0, 0, 0.5], ["Bi", "2g", 0, 0.5, 0.8502]], "relaxed_in": "r²SCAN+rVV10", "starting_structure": "a guess, made by putting other elements into another crystal's structure, and relaxing or resizing it with learned potentials"}, "ground_state": {"method": "r²SCAN+rVV10", "program": "our DFT code", "energy_above_hull_meV_per_atom": 0, "magnetic_order": "antiferromagnetic"}, "notes_on_the_results": {"notes": ["Part of Pa 6d lies far down, among the s bands, which pull its lower mark down to −9.7 eV, and can pull its centre too, which comes out at −3.22 eV, so neither is given as a value.", "Within 1.5 eV of the Fermi level the density of states, per eV and atom and averaged over about 0.1 eV, is highest (3.75) at +1.15 eV. Within 1.5 eV of the Fermi level it is lowest (0.44) at −0.55 eV.", "The remaining notes are on the crystal's structure and ground state.", "Spin–orbit coupling takes the ground state's density of states at the Fermi level from 0.95 to 1.35 per eV per atom. So large a change may come from a sharp peak, and is then unreliable.", "Spin–orbit coupling takes the ground state's largest spin moment from 0.82 to 0.39 μB."]}, "run_times": {"this_property": ["Our DFT code, r²SCAN+rVV10 single point with density of states (7 atoms, 256 k-points, 1,800-point k-mesh for the density of states, spin-polarised): 3.9 min on 16 vCPUs (Intel Xeon)."]}}